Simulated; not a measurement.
{"formula": "Ti2AlC", "space_group": "P6_3/mmc", "property": "sound speeds, the Debye temperature, and rough estimates of the thermal conductivity", "method": {"name": "Christoffel's equation for sound, starting from the crystal as relaxed in rVV10", "program": "VASP 6.6.1", "run_in": "rVV10", "by_quantity": ["Debye temperature, longitudinal speed of sound, transverse speed of sound: rVV10, from the elastic constants"], "in_general": "The elastic constants, from strained cells in the ground state's own method, give the speeds and the Debye temperature. Cahill's model gives the conductivity of a glass, and Slack's formula a rough one for the crystal, with no scattering calculated and the anharmonicity guessed from Poisson's ratio. In our test on 51 measured crystals, with r²SCAN's elastic constants, Slack's was typically off by a factor of 2.6, either way. The ground state's own program gives the stresses. Our own scripts fit the elastic constants to them, and apply the published formulas."}, "structure": {"cell": {"a": 3.075, "c": 13.725}, "sites": [["Ti", "4f", "1/3", "2/3", 0.5843], ["Al", "2c", "1/3", "2/3", 0.25], ["C", "2a", 0, 0, 0]], "relaxed_in": "rVV10", "starting_structure": "a calculated one from the Materials Project"}, "values": {"longitudinal_sound_speed_of_a_polycrystal_in_km/s": 8.52, "shear_sound_speed_of_a_polycrystal_in_km/s": 5.34, "Debye_mean_of_the_sound_speeds_in_km/s": 5.88, "highest_sound_speed_in_any_direction_in_km/s": 8.65, "lowest_sound_speed_in_any_direction_in_km/s": 5.27, "acoustic_impedance_of_a_polycrystal_in_MRayl": 33.9, "Debye_temperature_from_the_elastic_constants_in_K": 725, "least_lattice_thermal_conductivity_at_300_K_by_Cahill's_model_in_W/(m_K)": 1.37, "lattice_thermal_conductivity_at_300_K_by_Slack's_formula_in_W/(m_K)": null}, "notes_on_the_results": {"notes": ["Sound, from the elastic constants by VASP's rVV10: in a polycrystal 8.52 km/s lengthwise and 5.34 in shear, from a bulk modulus of 138 GPa, a shear modulus of 113 GPa and a density of 3.98 g/cm³. Its acoustic impedance is 33.9 MRayl.", "The three waves' speeds in km/s are 8.65, 5.44 and 5.27 along a; 8.29, 5.27 and 5.27 along c. Over all directions they range from 5.27 to 8.65.", "Debye temperature: 725 K, from a mean speed of 5.88 km/s, which is over the single crystal's directions and weights the slowest waves most.", "Cahill's model gives 1.37 W/(m K) at 300 K for the conductivity that its lattice would have as a glass, which is roughly the least that it could have.", "In rVV10 it is a metal, whose electrons carry and scatter heat, so Slack's estimate is left out."]}, "run_times": {"this_calculation": ["The learned potential PET-OMat, finite-difference Hessian to precondition DFT's relaxation, 4 runs (8 atoms): 8 to 10 s each on 4 vCPUs (AMD EPYC), summing to 35 s.", "VASP, rVV10 relaxation in a fixed cell for the elastic constants, 4 runs (8 atoms, 2,420 k-points, 3 steps): 5.2 to 30 min each on 16 vCPUs, summing to 61 min.", "Together these used 16 vCPU-hours."]}}